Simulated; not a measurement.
{"step": "Ir(C2H5)(CO)3* → Ir(CO)3* + C2H5*", "face": "IrAl(110)", "about": "Part of a network of reactions for the thermal atomic layer deposition of IrAl on itself. The slab was cut from the crystal at rev-vdW-DF2's lattice (a = 3.006 Å), and is 6.5 Å thick, with its lowest 50% of atoms held and Al and Ir outermost. In rev-vdW-DF2 it had the lowest surface energy, by only 1 to 3%, of 8 endings of 5 low-index faces that aren't polar, each in its smallest cell, at chemical potentials midway between those of the film's equilibria with its two neighbouring solids. In rev-vdW-DF2's tests of this slab with Cl, CO and an adatom, a finer k-mesh than the energies' moved an energy of adsorption by up to 0.04 eV (2.2%), a wider cell (where the site was the same) by 0.02 eV (1.0%), and more held layers by 0.08 eV (4.1%), where the percentages are of those energies' mean size.", "method": "Plane-wave PAW DFT in our DFT code. rev-vdW-DF2 made the structures and vibrations, from starts that learned potentials proposed, and r²SCAN+rVV10, optB88-vdW and RPBE are single points on those structures. optB88-vdW is close kin to rev-vdW-DF2, so their agreement shows little, and RPBE has no dispersion, so it binds large fragments too weakly. A star marks what is adsorbed. Each fragment is alone in its cell on a clean face, where a film that grows is crowded and rough. Energies are electronic, with no zero-point energy unless they say so. The slab is Al32Ir32, with its lowest 32 atoms held, in a cell of 1.02 nm² by 25 Å, with a dipole correction. Its k-mesh is 2×2 shifted for structures and 3×3 for energies, which are extrapolated from a Gaussian smearing of 0.2 eV. Each energy had a search for lower electronic states. rev-vdW-DF2's also tested for a magnet, and the other methods have spin only where it found one. Wavenumbers are with the slab held still, so by the reduced mass the stretch of a bond to one of its atoms is too low, by up to about half where that atom is much the lighter. Reactants and products are each at their lowest found, and apart, from runs that aren't among those timed here. Atoms count as bonded within 1.22 times the sum of their covalent radii plus 0.1 Å, and hollows of different stacking aren't told apart.", "search": "The learned potential PET-MAD began 18 scans and 40 guesses with the bonds half made, and refined the lowest, which it also tried at 24 other places. Another learned potential climbed from 32 copies of the lowest tops. DFT tried 2 of the lowest paths, and a lower one may exist. Moves between sites and conformers are taken to be faster than the step. One calculator jumped between all these structures, which is the likely cause of any warning on its trajectory's energy.", "known_errors": ["Against 15 barriers of small molecules on Ru, Rh, Ir and NiAl, derived from measurements (three are those of functionals that match molecular beams, one of them RPBE), the mean absolute error was 0.41 eV (46% of the mean size) in rev-vdW-DF2, 0.50 (55%) in r²SCAN+rVV10, 0.35 (39%) in optB88-vdW and 0.16 (18%) in RPBE. On average rev-vdW-DF2 put the 7 from the gas 0.56 eV (77%) too low, the 5 splittings on the surface 0.29 eV (31%) too low and the 3 recombinations 0.28 eV (22%) too high. In rev-vdW-DF2, 29 differences between them of over 0.2 eV (0.87 on average) were 58% off, and 86% had the right sign. So rev-vdW-DF2 missed our pass mark (0.2 eV and 25%, with differences under 50% off and 85% right in sign). RPBE met it. Trends between faces are barely tested. No measured case had a halogen, a precursor or a large ligand, or was on Mo or a silicide.", "In all 26 whole reactions that were checked against tabulated enthalpies (of metal halides, carbonyls and RuO₄), all four methods put the way from the gaseous precursor to the film too far uphill, by a mean 1.6 to 1.9 eV a molecule (47% to 57% of the mean size). Their spread doesn't show this error, and how it's shared among the steps is unknown.", "A random 162 steps were searched again on PET-MAD alone, about three times as hard and from another seed. In rev-vdW-DF2 its top was over 0.1 eV lower (about 14% of a typical barrier) in 24, and that much higher in 11. Only 10 of the lower ones were converged saddles that lead to the products, and those were at most 0.5 eV lower.", "As a test of the program alone, VASP made r²SCAN+rVV10 single points on the same structures for 1099 steps of smaller fragments without spin. Its barriers differed from our DFT code's by a mean 0.004 eV (0.6% of their mean size), and by at most 0.03."], "outcome": "The top is a saddle that was converged on DFT's forces, with a negative curvature along its mode. DFT relaxations from its two sides gave the structures before and after it. Those could stop at 0.05 eV/Å, so either may be a shelf and no true minimum.", "top_above_the_reactants_eV": {"rev-vdW-DF2": 1.15, "r²SCAN+rVV10": 1.19, "optB88-vdW": 1.25, "RPBE": 1.32, "range": "0.17 eV, 14% of their mean size (0.10 eV without RPBE)"}, "reaction_energy_eV": {"rev-vdW-DF2": -0.14, "r²SCAN+rVV10": -0.05, "optB88-vdW": -0.11, "RPBE": -0.18, "range": "0.13 eV, 108% of their mean size (0.09 eV without RPBE)", "signs": "agree"}, "rates": {"about": "By transition-state theory, at kT/h over the highest in free energy of the top and the two sides, with no tunnelling, diffusion or count of equivalent paths. Where two fragments meet, a constant is per site, and is to be multiplied by both coverages. The adsorbate's atoms vibrate harmonically on a rigid slab, with imaginary modes and those under 50 cm⁻¹ raised to that, which understates the entropy of what is loosely bound.", "°C": [200, 300, 400], "forward": {"rev-vdW-DF2_zero_point_change_to_the_top_eV": -0.1, "rev-vdW-DF2_prefactor_over_the_top_at_300_°C_per_s": "1.7e+12", "log10_rate_constant_per_s": {"rev-vdW-DF2": [1.1, 3.1, 4.5], "r²SCAN+rVV10": [0.7, 2.7, 4.1], "optB88-vdW": [0.1, 2.2, 3.7], "RPBE": [-0.8, 1.5, 3.1], "range": [1.9, 1.6, 1.4], "range_without_RPBE": [1.0, 0.9, 0.8]}}, "backward": {"rev-vdW-DF2_zero_point_change_to_the_top_eV": -0.08, "rev-vdW-DF2_prefactor_over_the_top_at_300_°C_per_s": "4.5e+11", "log10_rate_constant_per_s": {"rev-vdW-DF2": [-1.1, 1.1, 2.7], "r²SCAN+rVV10": [-0.7, 1.4, 3.0], "optB88-vdW": [-1.9, 0.5, 2.1], "RPBE": [-3.5, -0.9, 1.0], "range": [2.8, 2.3, 2.0], "range_without_RPBE": [1.2, 0.9, 0.9]}}}, "in_rev-vdW-DF2": {"apart": {"Ir(C2H5)(CO)3*": "Ir to 1 Al and 2 Ir; C to 1 Ir (×2)", "Ir(CO)3*": "Ir to 2 Al and 2 Ir; C to 1 Ir (×2)", "C2H5*": "C to 1 Ir"}, "along_the_path": {"before": {"eV_against_the_top_on_the_structures_mesh": -0.9, "parting_Ir1–C2_Å": 2.15, "bonded": "Ir to 1 Al and 2 Ir; C to 1 Ir (×2)"}, "top": {"eV_against_the_top_on_the_structures_mesh": 0.0, "parting_Ir1–C2_Å": 2.52, "bonded": "Ir to 1 Al and 2 Ir; C to 1 Al and 1 Ir; H to 1 Ir; C to 1 Ir (×2)"}, "after": {"eV_against_the_top_on_the_structures_mesh": -1.22, "parting_Ir1–C2_Å": 4.04, "bonded": "Ir to 1 Al and 2 Ir; C to 1 Ir (×3)"}}, "at_the_top": {"bonds_to_the_slab_Å": {"Ir1–Al(s)": [2.49], "Ir1–Ir(s)": [2.79, 2.9], "C2–Ir(s)": [2.46], "C2–Al(s)": [2.54], "H4–Ir(s)": [1.78], "C9–Ir(s)": [2.05], "C11–Ir(s)": [2.08]}, "own_bonds_Å": {"C2–H4": 1.23, "C2–C5": 1.53, "Ir1–C9": 2.04, "C9–O10": 1.19, "Ir1–C11": 1.99, "C11–O12": 1.2, "Ir1–C13": 1.88, "C13–O14": 1.16}, "bader_charge_e": -1.08, "bader_charges_e": {"Ir1": 0.05, "C2": -0.4, "C5": 0.04, "C9": 0.8, "O10": -1.1, "C11": 0.74, "O12": -1.12, "C13": 0.94, "O14": -1.09}, "work_function_eV": {"clean": 5.22, "with_it": 5.56}, "d_band_centre_of_the_bonded_atoms_when_clean_eV": -1.69, "largest_move_of_a_slab_atom_Å": 0.19, "wavenumbers_cm-1": "129i 47 56 62 71 84 91 109 130 190 203 229 232 263 325 375 404 423 442 467 472 492 521 564 582 853 966 990 1047 1175 1373 1414 1416 1555 1681 1714 1772 2003 2869 2944 2970 3003", "structure_Å": "Ir1 0.00 0.00 2.06; C2 2.51 -0.27 2.00; H3 2.35 -1.17 2.61; H4 3.54 -0.80 1.59; C5 3.02 0.92 2.80; H6 2.55 0.94 3.80; H7 4.12 0.89 2.92; H8 2.78 1.90 2.34; C9 0.10 2.03 1.99; O10 0.12 2.86 2.84; C11 -1.97 -0.19 1.93; O12 -2.95 -0.20 2.62; C13 0.16 -0.41 3.89; O14 0.28 -0.71 5.00; Al(s) 1.10 -0.60 -0.09; Ir(s) 0.13 1.97 -0.06; Ir(s) -1.67 -0.51 -0.11; Ir(s) 3.64 -0.58 -0.17"}}, "run_times": ["a search for a fragment's poses with the learned potential PET-MAD (78 atoms): 1,144 s on 16 vCPUs (Intel Xeon).", "a search for a step's saddles with the learned potential PET-MAD (78 atoms): 1,447 s on 16 vCPUs (AMD EPYC).", "rev-vdW-DF2 search for a saddle and its ends in our DFT code, with the learned potential PET-MAD choosing the steps, 2 runs (78 atoms): 401 to 1,163 s each on 16 vCPUs (Intel Xeon).", "rev-vdW-DF2 relaxation of a slab in our DFT code (64 atoms): 18 s on 16 vCPUs (AMD EPYC).", "rev-vdW-DF2 single point on a slab in our DFT code, with a search for lower electronic states, 3 runs (64 to 78 atoms): 13 to 555 s each on 16 vCPUs (AMD EPYC, Intel Xeon).", "r²SCAN+rVV10 single point on a slab in our DFT code, with a search for lower electronic states, 2 runs (64 to 78 atoms): 79 to 128 s each on 16 vCPUs (AMD EPYC).", "optB88-vdW single point on a slab in our DFT code, with a search for lower electronic states, 2 runs (64 to 78 atoms): 30 to 88 s each on 16 vCPUs (AMD EPYC, Intel Xeon).", "RPBE single point on a slab in our DFT code, with a search for lower electronic states, 2 runs (64 to 78 atoms): 19 to 41 s each on 16 vCPUs (AMD EPYC).", "searches for saddles and their ends with a learned potential, and not DFT (78 atoms): 54 s on one shared H100.", "rev-vdW-DF2 force constants of an adsorbate by finite differences in our DFT code, 3 runs (78 atoms): 287 to 708 s each on 16 vCPUs (AMD EPYC, Intel Xeon)."]}